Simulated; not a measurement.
{"formula": "Ba5P3", "space_group": "P6_3/mcm", "property": "a calculation that gave no result", "of": {"calculation": "magnetocrystalline anisotropy", "settings": {"functional": "r2SCAN", "self-consistent": false}}, "method": {"name": "magnetocrystalline anisotropy, for the crystal as relaxed in r²SCAN+rVV10", "program": "dft"}, "notes": ["The remaining notes are on the crystal's structure and ground state.", "r²SCAN+rVV10 can choose the wrong magnetic order, or give one to a crystal that really has none."], "caution": "The crystal's structure or ground state is in some doubt; see the notes after the results.", "structure": {"cell": {"a": 9.258, "c": 7.534}, "sites": [["Ba", "4d", "1/3", "2/3", 0], ["Ba", "6g", 0.2583, 0, 0.25], ["P", "6g", 0.6072, 0, 0.25]], "relaxed_in": "r²SCAN+rVV10", "starting_structure": "a calculated one from the Alexandria database"}, "ground_state": {"method": "r²SCAN+rVV10", "program": "dft", "energy_above_hull_meV_per_atom": 0, "magnetic_order": "ferromagnetic", "kind_of_order_is_decided_in_this_method": false}, "notes_on_the_results": {"notes": ["The anisotropy is not settled, since in r²SCAN the moments shrink to 0.06 μB or less, from 0.06 in the ground state.", "The remaining notes are on the crystal's structure and ground state.", "The magnetic order is undecided, since a rougher run with opposed spins, which are slight within the atomic spheres, ended near or below parallel spins and wasn't followed up.", "In r²SCAN+rVV10, a gap as narrow as this crystal's is often half the real one, or less."]}, "run_times": {"this_calculation": ["r²SCAN single point with force-theorem magnetic anisotropy, stopped by an error (16 atoms, 36 k-points, spin-polarised): 44 s on 16 vCPUs (AMD EPYC).", "r²SCAN single point (16 atoms, 36 k-points, spin-polarised): 24 s on 4 vCPUs (AMD EPYC).", "Together these used 13 vCPU-minutes."]}}